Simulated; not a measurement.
{"material": "amorphous Y₀.₆Si₀.₄O₁.₇ on SiGe", "family": "amorphous insulators on silicon, germanium and other cubic channels", "design": {"channel": "SiGe", "host": "Y", "guest": "Si", "share": 0.4, "nitrogen": 0}, "what": "one cell of amorphous Y₀.₆Si₀.₄O₁.₇", "formula": "Y24O68Si16", "method": "Quenched from the melt with the learned potential PET-MAD, which also gave the vibrations, and relaxed with its cell in r²SCAN (our DFT code). The gap with vibrations is from one snapshot, so its difference from the gap at rest is noisy. A gap is at Γ. It passes over one filled level for every 20 anions, and up to as many empty ones that are spread over fewer than ten atoms. The optical permittivity is from r²SCAN in VASP.", "check_against_measurements": {"summary": "This method failed its check, against internal photoemission from one group on 12 channels and photoemission from seven groups on silicon. Between channels, a change in the insulator's conduction edge over the channel's valence edge was 0.68 eV off (root mean square), where 0.5 was allowed and predicting no change gives 0.70. A change of insulator was 0.69 eV off for electrons, against 0.64, and 0.87 for holes, against 0.92. Without silica, both were about twice as far off as predicting no change. Against internal photoemission, the conduction edges of insulators other than silica lay 0.5 eV too low on silicon, on average, and 0.5 eV too high on germanium. Barriers for holes were 0.7 eV too high on average, and Al₂O₃'s and HfO₂'s on silicon 0.9 to 2.3 eV too high. Nine of the alloy channels weren't compared, SiGe among them. The channel's gap, which the barrier for electrons subtracts, is unchecked, as are the density, the permittivity and the bonds.", "properties": {}}, "caveats": ["By our own rule, a cell is partly crystallised if its cations' strongest Bragg peak is over half a perfect crystal's. Glassy ones have 0.15 to 0.4 of it, and some lie between.", "The hybrid's gaps of these glasses can miss those of real films by about 2 eV either way. Silica's is 9.9 eV against a measured 8.9 (Afanas'ev and Stesmans, 2000)."], "quench_ps": 14.1, "partly_crystallised": false, "density_g_cm3": 3.945, "optical_permittivity_zz": 2.998, "gap_ev": {"r2scan": 4.69, "hse06": 5.754, "dielectric_dependent_pbe0": 7.284, "dielectric_dependent_pbe0_with_vibrations": 7.021}, "cations": {"Si": {"anions_around": 4.0, "median_bond_angstrom": 1.629}, "Y": {"anions_around": 6.417, "median_bond_angstrom": 2.318}}, "largest_force_left_ev_angstrom": 0.038, "structure_from_learned_potential": {"lattice_angstrom": [[11.562, 0.0, 0.0], [0.0, 11.562, 0.0], [0.0, 0.0, 11.562]], "sites_fractional": [["O", 0.6179, 0.2347, 0.5892], ["Si", 0.9262, 0.2586, 0.8016], ["O", 0.1514, 0.491, 0.9143], ["O", 0.5296, 0.0441, 0.8059], ["Y", 0.5049, 0.605, 0.5378], ["Si", 0.4108, 0.3066, 0.0915], ["O", 0.219, 0.157, 0.607], ["O", 0.3312, 0.9973, 0.2659], ["Si", 0.4397, 0.6285, 0.9392], ["O", 0.6706, 0.6521, 0.2198], ["O", 0.8909, 0.4494, 0.2425], ["Y", 0.4972, 0.5742, 0.1812], ["Y", 0.7382, 0.1105, 0.2474], ["O", 0.1725, 0.6839, 0.6111], ["O", 0.7597, 0.3677, 0.4669], ["O", 0.9629, 0.2209, 0.1939], ["Y", 0.9254, 0.4098, 0.5517], ["Y", 0.4681, 0.3265, 0.3413], ["O", 0.0739, 0.0047, 0.482], ["O", 0.7134, 0.2331, 0.1081], ["O", 0.5263, 0.3363, 0.0183], ["O", 0.8739, 0.1792, 0.9019], ["O", 0.0137, 0.9165, 0.1683], ["O", 0.8734, 0.8281, 0.9676], ["O", 0.0248, 0.9046, 0.7214], ["Si", 0.1667, 0.2196, 0.7208], ["Y", 0.2125, 0.4795, 0.1048], ["O", 0.5226, 0.5077, 0.3796], ["O", 0.1729, 0.358, 0.6961], ["O", 0.6247, 0.4191, 0.1979], ["O", 0.8153, 0.0217, 0.088], ["O", 0.1496, 0.6632, 0.1592], ["O", 0.6677, 0.8399, 0.0709], ["Y", 0.725, 0.5119, 0.3375], ["Y", 0.1995, 0.3387, 0.5009], ["Y", 0.0641, 0.8299, 0.5378], ["O", 0.6425, 0.3113, 0.7988], ["O", 0.3953, 0.5627, 0.8207], ["O", 0.0229, 0.3896, 0.057], ["O", 0.422, 0.0012, 0.0545], ["Y", 0.2541, 0.0577, 0.4382], ["O", 0.2523, 0.1925, 0.8255], ["Si", 0.7721, 0.9143, 0.0132], ["Y", 0.0418, 0.7627, 0.0353], ["O", 0.5792, 0.4661, 0.6541], ["O", 0.1368, 0.775, 0.8699], ["O", 0.0829, 0.9822, 0.9358], ["O", 0.1064, 0.4105, 0.2566], ["Y", 0.7597, 0.651, 0.0363], ["Si", 0.0145, 0.4722, 0.9402], ["O", 0.7348, 0.4474, 0.9952], ["Y", 0.8361, 0.8432, 0.7641], ["Y", 0.9415, 0.1049, 0.5698], ["Si", 0.987, 0.3584, 0.1952], ["O", 0.3822, 0.4072, 0.1911], ["O", 0.3203, 0.2369, 0.4056], ["Y", 0.5264, 0.9116, 0.9389], ["Y", 0.0265, 0.5977, 0.3064], ["O", 0.8506, 0.2693, 0.6846], ["Si", 0.8186, 0.643, 0.5519], ["O", 0.4098, 0.7645, 0.6237], ["O", 0.0931, 0.5036, 0.4942], ["Y", 0.2879, 0.7266, 0.7621], ["Y", 0.3091, 0.3872, 0.8313], ["O", 0.5657, 0.608, 0.9943], ["O", 0.7365, 0.6818, 0.8387], ["O", 0.8046, 0.9041, 0.2922], ["Y", 0.9827, 0.0913, 0.0517], ["Si", 0.4044, 0.8583, 0.5174], ["O", 0.8352, 0.5467, 0.6551], ["O", 0.5651, 0.0143, 0.2346], ["Si", 0.9261, 0.8424, 0.2553], ["O", 0.2518, 0.9313, 0.7645], ["O", 0.7964, 0.1401, 0.4493], ["O", 0.8083, 0.0128, 0.6805], ["Y", 0.7208, 0.4998, 0.801], ["Si", 0.4355, 0.0472, 0.1838], ["Y", 0.2724, 0.7928, 0.2673], ["Si", 0.124, 0.9108, 0.8234], ["Si", 0.7018, 0.2401, 0.473], ["Si", 0.6609, 0.3563, 0.0756], ["O", 0.8836, 0.5803, 0.4412], ["O", 0.4303, 0.2902, 0.7052], ["O", 0.951, 0.3939, 0.839], ["O", 0.2991, 0.3206, 0.0117], ["Si", 0.2044, 0.5913, 0.5101], ["O", 0.3176, 0.5135, 0.5379], ["O", 0.0075, 0.7907, 0.3608], ["Y", 0.613, 0.8257, 0.2765], ["O", 0.0285, 0.2652, 0.5042], ["O", 0.8802, 0.7622, 0.5912], ["O", 0.44, 0.7497, 0.2176], ["O", 0.9056, 0.7187, 0.1818], ["Si", 0.563, 0.3293, 0.6854], ["O", 0.408, 0.9951, 0.5521], ["O", 0.3549, 0.5853, 0.042], ["O", 0.5059, 0.8079, 0.4362], ["O", 0.4301, 0.1938, 0.1762], ["Y", 0.7053, 0.1225, 0.7885], ["O", 0.2742, 0.8575, 0.4539], ["O", 0.2102, 0.6483, 0.3817], ["Y", 0.3759, 0.0851, 0.7198], ["O", 0.9484, 0.591, 0.9692], ["O", 0.6874, 0.6491, 0.5042], ["O", 0.619, 0.2228, 0.3613], ["O", 0.036, 0.1806, 0.7516], ["O", 0.7166, 0.9572, 0.8916], ["O", 0.4183, 0.7634, 0.9028]]}, "structure_after_r2scan": {"lattice_angstrom": [[11.638, -0.146, 0.292], [-0.146, 11.301, 0.121], [0.292, 0.121, 11.76]], "sites_fractional": [["O", 0.6221, 0.2297, 0.592], ["Si", 0.9318, 0.2613, 0.8036], ["O", 0.162, 0.4928, 0.9173], ["O", 0.5325, 0.0403, 0.808], ["Y", 0.5014, 0.6059, 0.5291], ["Si", 0.4065, 0.3072, 0.0971], ["O", 0.2237, 0.1509, 0.6147], ["O", 0.3339, 0.9949, 0.2701], ["Si", 0.4418, 0.628, 0.9348], ["O", 0.6726, 0.6502, 0.2124], ["O", 0.88, 0.4585, 0.227], ["Y", 0.5008, 0.5733, 0.1737], ["Y", 0.7469, 0.1165, 0.2435], ["O", 0.1684, 0.6846, 0.6179], ["O", 0.7638, 0.3672, 0.464], ["O", 0.9388, 0.2212, 0.1973], ["Y", 0.919, 0.4109, 0.5577], ["Y", 0.4738, 0.3229, 0.337], ["O", 0.0797, 0.0052, 0.4813], ["O", 0.7018, 0.2273, 0.0997], ["O", 0.5219, 0.3438, 0.0197], ["O", 0.8749, 0.1816, 0.9056], ["O", 0.0121, 0.9305, 0.1635], ["O", 0.8756, 0.8289, 0.9711], ["O", 0.0294, 0.9031, 0.7172], ["Si", 0.1721, 0.2105, 0.7292], ["Y", 0.2107, 0.4817, 0.1049], ["O", 0.5248, 0.5057, 0.3752], ["O", 0.1877, 0.3531, 0.7075], ["O", 0.6223, 0.4153, 0.1952], ["O", 0.8187, 0.025, 0.0847], ["O", 0.1539, 0.6721, 0.1601], ["O", 0.6679, 0.84, 0.0732], ["Y", 0.7237, 0.5127, 0.3347], ["Y", 0.2031, 0.3398, 0.5159], ["Y", 0.0636, 0.8247, 0.5304], ["O", 0.6343, 0.3148, 0.7943], ["O", 0.4046, 0.5547, 0.8226], ["O", 0.0218, 0.3781, 0.0515], ["O", 0.4289, 0.9951, 0.0612], ["Y", 0.2599, 0.0585, 0.4445], ["O", 0.251, 0.178, 0.8322], ["Si", 0.774, 0.917, 0.0127], ["Y", 0.0464, 0.7742, 0.0369], ["O", 0.5697, 0.4665, 0.6457], ["O", 0.1299, 0.7663, 0.8652], ["O", 0.0811, 0.9746, 0.9307], ["O", 0.0892, 0.4157, 0.2489], ["Y", 0.7707, 0.6494, 0.0347], ["Si", 0.0231, 0.472, 0.9397], ["O", 0.7314, 0.4486, 0.9882], ["Y", 0.8427, 0.8447, 0.7655], ["Y", 0.9437, 0.1027, 0.5688], ["Si", 0.9737, 0.3613, 0.1889], ["O", 0.377, 0.4075, 0.1947], ["O", 0.3205, 0.2426, 0.4099], ["Y", 0.5317, 0.9067, 0.9419], ["Y", 0.0201, 0.6055, 0.3006], ["O", 0.8534, 0.2699, 0.6943], ["Si", 0.8109, 0.6454, 0.5476], ["O", 0.4077, 0.761, 0.6242], ["O", 0.0902, 0.4987, 0.5099], ["Y", 0.2837, 0.7155, 0.7638], ["Y", 0.3147, 0.3751, 0.8397], ["O", 0.5688, 0.6113, 0.9803], ["O", 0.7475, 0.6873, 0.8437], ["O", 0.802, 0.9102, 0.2884], ["Y", 0.9862, 0.0975, 0.0451], ["Si", 0.4043, 0.8567, 0.5181], ["O", 0.8109, 0.5462, 0.6517], ["O", 0.5673, 0.0145, 0.236], ["Si", 0.9247, 0.8514, 0.2531], ["O", 0.2537, 0.9242, 0.7611], ["O", 0.8002, 0.1369, 0.4524], ["O", 0.8095, 0.0137, 0.6828], ["Y", 0.6907, 0.5121, 0.8053], ["Si", 0.442, 0.044, 0.1861], ["Y", 0.2768, 0.7957, 0.2705], ["Si", 0.1229, 0.9049, 0.817], ["Si", 0.7049, 0.2356, 0.4728], ["Si", 0.6559, 0.355, 0.0721], ["O", 0.8835, 0.5809, 0.4418], ["O", 0.43, 0.281, 0.7055], ["O", 0.9682, 0.3972, 0.8361], ["O", 0.2964, 0.3141, 0.0215], ["Si", 0.1955, 0.5956, 0.5141], ["O", 0.3129, 0.5234, 0.5269], ["O", 0.0007, 0.8021, 0.3566], ["Y", 0.616, 0.8246, 0.2751], ["O", 0.0307, 0.2679, 0.5148], ["O", 0.8763, 0.7642, 0.5891], ["O", 0.4422, 0.7458, 0.2203], ["O", 0.9081, 0.7243, 0.1833], ["Si", 0.5615, 0.3266, 0.6812], ["O", 0.4138, 0.996, 0.5505], ["O", 0.3594, 0.5858, 0.0429], ["O", 0.5025, 0.8034, 0.4335], ["O", 0.4319, 0.1926, 0.1791], ["Y", 0.7085, 0.1265, 0.789], ["O", 0.2774, 0.8559, 0.459], ["O", 0.186, 0.6613, 0.3904], ["Y", 0.3827, 0.0766, 0.7204], ["O", 0.9597, 0.5906, 0.9779], ["O", 0.6865, 0.6553, 0.4922], ["O", 0.6246, 0.2209, 0.3649], ["O", 0.0374, 0.1781, 0.7537], ["O", 0.7217, 0.96, 0.8941], ["O", 0.4165, 0.7634, 0.8948]]}, "run_times": ["r²SCAN and HSE06 on the channel's crystal in our DFT code (8 atoms): 40 s on 16 vCPUs (AMD EPYC).", "melt, quench and vibrations of the glass with PET-MAD, 6 runs (108 atoms): 786 to 2,354 s each on 4 vCPUs (AMD EPYC, Intel Xeon).", "r²SCAN relaxation of the glass in our DFT code, 6 runs (108 atoms): 112 to 362 s each on 16 vCPUs (AMD EPYC, Intel Xeon).", "levels of the glass in our DFT code, once with HSE06 and twice with dielectric-dependent PBE0, 6 runs (108 atoms): 221 to 355 s each on 16 vCPUs (AMD EPYC, Intel Xeon).", "melt and quench of the insulator on the channel with PET-MAD, 10 runs (231 atoms): 892 to 1,309 s each on 16 vCPUs (AMD EPYC).", "r²SCAN relaxation of the stack in our DFT code, 10 runs (231 atoms): 173 to 556 s each on 16 vCPUs (AMD EPYC, Intel Xeon)."]}